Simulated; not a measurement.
{"formula": "W0.25Nb0.75", "space_group": "Im-3m", "property": "random alloy", "of": {"alloy": "W1-xNbx", "x": 0.75}, "method": {"name": "r²SCAN on a special quasirandom cell of 60 atoms, at 0 K and without the entropy of mixing", "program": "The DFT code, and icet 4.0 for the arrangement", "known_error": "In our tests on six alloys of two metals, the mixing energy missed the measured or fitted one by 17 meV per atom on average, and by 48 in Cu–Au."}, "notes": ["Neither end member was found to have moments, and the cell was calculated without spin.", "The distances are means over each shared site's 8 nearest atoms.", "The formation energy is relative to bcc Nb and bcc W."], "values": {"mixing_energy_meV_per_atom": -15.5, "interaction_parameter_eV_per_shared_site": -0.082, "formation_energy_eV_per_atom": -0.015, "density_g_per_cm3": 11.04, "volume_Å3_per_atom": 17.39, "volume_above_vegards_law_percent": -0.5, "mean_nearest_neighbour_distances_Å": {"W–W": 2.77, "W–Nb": 2.81, "Nb–Nb": 2.84}}, "structure": {"cell": {"a": 3.264}, "sites": [[{"W": 0.25, "Nb": 0.75}, "2a", 0, 0, 0]], "relaxed_in": "r²SCAN", "starting_structure": "one between the relaxed W and Nb, both begun in the structure of W, which is a measured one from the Crystallography Open Database"}, "ground_state": {"method": "r²SCAN", "program": "dft", "energy_above_hull_meV_per_atom": 13}, "notes_on_the_results": {"notes": ["Among measured and predicted phases the hull is of NbW (Fd-3m) and Nb in its lowest form, and lies 28 meV per atom below the end members in this structure, from which the mixing energy is taken.", "The mixing energy takes the end members on their usual meshes, and would be −16.1 meV per atom with them on the cell's own k-points. In our tests on small cells of metals, the k-points left errors of up to 4 meV per atom in the mixing energy.", "The structure is the supercell's average, in W's symmetry, and the atoms lie up to 0.07 Å from its sites. A learned potential took the relaxation's first steps, and DFT finished it.", "Another structure of this formula, one built by analogy with a form of Ta₃W, in space group Fm-3m, lies 4 meV per atom below the crystal, which counts as a tie, and has nearly the same volume."]}, "run_times": {"this_property": ["r²SCAN single point, 12 runs: from 1 s (1 atom, 9×9×9 k-mesh, spin-polarised) to 19 s (1 atom, 6,000 k-points) on 4 vCPUs, summing to 60 s.", "r²SCAN single point (60 atoms, 100 k-points): 12 min on 16 vCPUs (AMD EPYC).", "r²SCAN relaxation, 4 runs (1 atom): from 4 s (18×18×18 k-mesh, 4 steps) to 20 s (24×24×24 k-mesh, 4 steps) on 4 vCPUs, summing to 36 s.", "r²SCAN relaxation (60 atoms, 48 k-points, 7 steps): 39 min on 16 vCPUs (AMD EPYC).", "r²SCAN single point with band energies, 2 runs (1 atom, 14×14×14 k-mesh): 2 s (bands at 413 k-points) and 3 s (bands at 376 k-points) on 4 vCPUs.", "r²SCAN single point with density of states (1 atom, 21×21×21 k-mesh): 2 s on 4 vCPUs (Intel Xeon 6975P-C).", "r²SCAN+SOC single point with density of states (1 atom, 21×21×21 k-mesh): 7 s on 4 vCPUs (AMD EPYC 9R45).", "The learned potential PET-MAD, first guess at the structure, which DFT may not use (1 atom): 11 s on 4 vCPUs (AMD EPYC).", "The learned potential PET-MAD, relaxations of the shaken end members, with the choice of their supercell (60 atoms): 55 s on 4 vCPUs (AMD EPYC).", "icet and the learned potential PET-MAD, search for a special quasirandom structure, and its relaxation to start DFT from (60 atoms): 27 s on 4 vCPUs (AMD EPYC).", "Together these used 14 vCPU-hours.", "Of these, the runs added for a random alloy's supercell used 14 vCPU-hours.", "Its runs, timed or not, include those on its pure end members."]}}